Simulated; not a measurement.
{"formula": "PrRu2Si2", "space_group": "I4/mmm", "property": "Bader charges", "method": {"name": "r²SCAN, with Bader's analysis of the density", "program": "our DFT code", "known_error": "In our tests on ten compounds of lanthanides with 4f in the core, our DFT code's charge on the lanthanide was 0.03 to 0.08 e higher than VASP's, and no other element's differed by more."}, "notes": ["A Bader charge is not an oxidation state: in a salt it's usually smaller, and in an alloy it also counts how the atoms share the space.", "Our own script averages the atoms' charges, and gives any maximum of the density on a bond between two like atoms of a non-metal or metalloid to those atoms.", "Electrons between the atoms, as in an electride, count as an atom's unless the density has a maximum there.", "The remaining notes are on the crystal's structure and ground state.", "Pr is calculated as trivalent, with its 4f electrons held in the core, so their moment and levels are left out. Its PAW file is pslibrary's, regenerated with an added f projector that was set by agreement with VASP."], "structure": {"cell": {"a": 4.21, "c": 9.88}, "sites": [["Pr", "2a", 0, 0, 0], ["Ru", "4d", 0, 0.5, 0.25], ["Si", "4e", 0, 0, 0.361]], "relaxed_in": "r²SCAN", "starting_structure": "a calculated one from the Materials Project"}, "values": {"mean_charges_e": {"Pr": 1.64, "Ru": -1.04, "Si": 0.22}, "mean_basin_volumes_Å3": {"Pr": 19.2, "Ru": 19.4, "Si": 14.8}}, "ground_state": {"method": "r²SCAN", "program": "our DFT code", "energy_above_hull_meV_per_atom": 0, "magnetic_order_without_4f_moments": "none"}, "run_times": {"this_property": ["Our DFT code, r²SCAN single point with Bader charges (5 atoms, 972 k-points): 19 s on 4 vCPUs (AMD EPYC)."]}}